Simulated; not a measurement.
{"series": "one dangling bond's passivants (at H163, a dangling bond on Ga, backed by three N) in a stack of SiO₂ on GaN(1-100), by the passivant", "what_changes": "the passivant", "about": "These values are gathered from the members' own records, and the series may have further members that aren't given here. A pair of members is compared in the methods that have both. The methods disagree on it if two put it in opposite orders, each by more than any stated margin, and it's otherwise too close to tell if one is within that margin. Signs are counted likewise. A percentage is null where the mean size is within the margin. Agreement between methods doesn't show that they're right.", "quantities": [{"quantity": "the binding energy against the free atoms or radicals, in eV, with the Fermi level at mid-gap in GaN", "methods_and_checks": ["Plane-wave PAW DFT, with waves that fade out about a cutoff of 510 eV and end at 561, the one k-point (¼, ¼, ¼) and 0.01 eV of Gaussian smearing. The meta-GGA r²SCAN and the screened hybrid HSE06 each relaxed all the atoms, at a fixed lattice. The learned potential PET-MAD proposed the forms. Each defect is in its lowest held charge, and a group such as OH is whole unless a note says otherwise. A layer's band edges are calculated apart, in the same functional on a k-mesh, and lined up by the potential at its inner atoms. They are the bulk material's, and lack a thin layer's confinement, though a monolayer's are those of the lone sheet. A crystal's have r²SCAN's shift from spin–orbit coupling, which nothing else has, and a glass's lie in the tails of its bands. Against 10 measured activation energies of H₂'s reaction with dangling bonds and of the H's loss, with zero-point terms, HSE06 was 0.35 eV off on average (16% of their size). That missed our marks, but beat predicting no change between like cases. The others' mean misses were: HISS 0.36 eV (17%), r²SCAN 0.39 eV (18%). At the Si and Ge of a channel, its barriers counted from H₂ in the gas were on average 0.33 eV too low (21%), and its energies to free an H atom 0.48 eV too high (18%). Some of the measured barriers count from H₂ dissolved in the oxide, which could move that first error by 0.1 eV (6%) either way. Those are all in Si, SiGe, SiC or SiO₂, and no other material's, passivant's or step's energy was checked. r²SCAN's anharmonic X–H stretches were on average 2.6% from 12 measured ones, some of them on free surfaces. That failed our check, as it did no better between like cases than predicting no change. Against 10 measured levels of dangling bonds at Si and SiC under SiO₂, HSE06 was 0.58 eV off on average (28% of the gap). That failed our check, as it did no better between like cases than predicting no change. On Si its +1/0 levels were on average 0.31 eV too low (28%), and its 0/−1 levels 0.13 eV too high (12%). On SiC those of a C adatom over a second-layer C, which may not be the measured centre, were 2.01 eV too high (62%). On the hollow site, which was tried afterwards, its +1/0 level was 0.43 eV too low (13%), and its 0/−1 level 0.92 eV too high (28%). Against 46 measured levels of main-group defects in bulk crystals, placed in the middle of such stacks' channels, HSE06 gave a value for 43, and was 0.13 eV off on average (7% of the gap). That missed our marks, but beat predicting no change between like cases. Against 24 measured levels of transition metals placed likewise, HSE06 was 0.18 eV off on average (13% of the gap). That passed our check. Against 9 measured levels in insulators, which are less surely assigned, HSE06 gave a value for 7, and was 0.54 eV off on average (8% of the insulator's calculated gap), mostly too low. That missed our marks, but beat predicting no change between like cases. Against 36 measured valence offsets at insulators, HSE06 was 0.73 eV off on average (36% of their size), mostly too low. That missed our marks, but beat predicting no change between like cases. HSE06's isotropic hyperfine couplings were a median of 22% from 9 measured ones. That missed our marks, but beat predicting no change between like cases."], "members": [{"member": "F", "note": "At mid-gap HSE06 has the charge +1 when bare, and 0 with the passivant. The stack was built round an H atom at this site, so a larger passivant may have less room than one that was there as the insulator grew.", "HSE06": 3.82, "HISS": 4.01, "r²SCAN": 4.26}, {"member": "H", "note": "At mid-gap HSE06 has the charge +1 when bare, and 0 with the passivant. At the valence edge the capped site is only metastable, as HSE06 puts it 2.54 eV over the bare defect and a separate proton. The energies given are the capped site's, and no form with the H as a proton beside the bare defect is counted.", "HSE06": 1.98, "HISS": 2.1, "r²SCAN": 2.27}], "agreement": {"margin": 0.05, "all methods": {"on_each_member's_sign": {"agree": 2, "disagree": 0}, "on_each_pair's_order": {"agree": 1, "disagree": 0}}, "HISS against HSE06": {"on_each_member's_sign": {"agree": 2, "disagree": 0}, "on_each_pair's_order": {"agree": 1, "disagree": 0}, "mean_difference": 0.155, "mean_absolute_difference_as_percent_of_the_mean_size": 5.3, "mean_absolute_difference_in_changes_between_members_as_percent_of_their_mean_size": 3.8}, "r²SCAN against HSE06": {"on_each_member's_sign": {"agree": 2, "disagree": 0}, "on_each_pair's_order": {"agree": 1, "disagree": 0}, "mean_difference": 0.365, "mean_absolute_difference_as_percent_of_the_mean_size": 12.6, "mean_absolute_difference_in_changes_between_members_as_percent_of_their_mean_size": 8.2}}}, {"quantity": "the energy that passivation takes up, in eV, with atoms exchanged with their elements and the Fermi level at mid-gap in GaN", "methods_and_checks": ["Plane-wave PAW DFT, with waves that fade out about a cutoff of 510 eV and end at 561, the one k-point (¼, ¼, ¼) and 0.01 eV of Gaussian smearing. The meta-GGA r²SCAN and the screened hybrid HSE06 each relaxed all the atoms, at a fixed lattice. The learned potential PET-MAD proposed the forms. Each defect is in its lowest held charge, and a group such as OH is whole unless a note says otherwise. A layer's band edges are calculated apart, in the same functional on a k-mesh, and lined up by the potential at its inner atoms. They are the bulk material's, and lack a thin layer's confinement, though a monolayer's are those of the lone sheet. A crystal's have r²SCAN's shift from spin–orbit coupling, which nothing else has, and a glass's lie in the tails of its bands. Against 10 measured activation energies of H₂'s reaction with dangling bonds and of the H's loss, with zero-point terms, HSE06 was 0.35 eV off on average (16% of their size). That missed our marks, but beat predicting no change between like cases. The others' mean misses were: HISS 0.36 eV (17%), r²SCAN 0.39 eV (18%). At the Si and Ge of a channel, its barriers counted from H₂ in the gas were on average 0.33 eV too low (21%), and its energies to free an H atom 0.48 eV too high (18%). Some of the measured barriers count from H₂ dissolved in the oxide, which could move that first error by 0.1 eV (6%) either way. Those are all in Si, SiGe, SiC or SiO₂, and no other material's, passivant's or step's energy was checked. r²SCAN's anharmonic X–H stretches were on average 2.6% from 12 measured ones, some of them on free surfaces. That failed our check, as it did no better between like cases than predicting no change. Against 10 measured levels of dangling bonds at Si and SiC under SiO₂, HSE06 was 0.58 eV off on average (28% of the gap). That failed our check, as it did no better between like cases than predicting no change. On Si its +1/0 levels were on average 0.31 eV too low (28%), and its 0/−1 levels 0.13 eV too high (12%). On SiC those of a C adatom over a second-layer C, which may not be the measured centre, were 2.01 eV too high (62%). On the hollow site, which was tried afterwards, its +1/0 level was 0.43 eV too low (13%), and its 0/−1 level 0.92 eV too high (28%). Against 46 measured levels of main-group defects in bulk crystals, placed in the middle of such stacks' channels, HSE06 gave a value for 43, and was 0.13 eV off on average (7% of the gap). That missed our marks, but beat predicting no change between like cases. Against 24 measured levels of transition metals placed likewise, HSE06 was 0.18 eV off on average (13% of the gap). That passed our check. Against 9 measured levels in insulators, which are less surely assigned, HSE06 gave a value for 7, and was 0.54 eV off on average (8% of the insulator's calculated gap), mostly too low. That missed our marks, but beat predicting no change between like cases. Against 36 measured valence offsets at insulators, HSE06 was 0.73 eV off on average (36% of their size), mostly too low. That missed our marks, but beat predicting no change between like cases. HSE06's isotropic hyperfine couplings were a median of 22% from 9 measured ones. That missed our marks, but beat predicting no change between like cases."], "members": [{"member": "F", "note": "At mid-gap HSE06 has the charge +1 when bare, and 0 with the passivant. The stack was built round an H atom at this site, so a larger passivant may have less room than one that was there as the insulator grew.", "HSE06": -3.04, "HISS": -3.36, "r²SCAN": -3.41}, {"member": "H", "note": "At mid-gap HSE06 has the charge +1 when bare, and 0 with the passivant. At the valence edge the capped site is only metastable, as HSE06 puts it 2.54 eV over the bare defect and a separate proton. The energies given are the capped site's, and no form with the H as a proton beside the bare defect is counted.", "HSE06": 0.29, "HISS": 0.16, "r²SCAN": 0.07}], "agreement": {"margin": 0.05, "all methods": {"on_each_member's_sign": {"agree": 2, "disagree": 0}, "on_each_pair's_order": {"agree": 1, "disagree": 0}}, "HISS against HSE06": {"on_each_member's_sign": {"agree": 2, "disagree": 0}, "on_each_pair's_order": {"agree": 1, "disagree": 0}, "mean_difference": -0.225, "mean_absolute_difference_as_percent_of_the_mean_size": 13.5, "mean_absolute_difference_in_changes_between_members_as_percent_of_their_mean_size": 5.7}, "r²SCAN against HSE06": {"on_each_member's_sign": {"agree": 2, "disagree": 0}, "on_each_pair's_order": {"agree": 1, "disagree": 0}, "mean_difference": -0.295, "mean_absolute_difference_as_percent_of_the_mean_size": 17.7, "mean_absolute_difference_in_changes_between_members_as_percent_of_their_mean_size": 4.5}}}]}